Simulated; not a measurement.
{"material": "amorphous Si₆₅P₁₇B₁₃Y₅ oxide", "family": "silicate glasses and oxynitrides", "design": {"base": "Si", "second": "P", "second_percent": 17, "third": "B", "third_percent": 13, "fourth": "Y", "fourth_percent": 5, "nitrogen": 0}, "nominal_atomic_percent": {"B": 4.34, "O": 66.61, "P": 5.68, "Si": 21.7, "Y": 1.67}, "method": "The learned potential PET-MAD-S 1.6 cooled 6 melts of about 102 atoms (starting temperature 4300 to 4500 K) at 120 K/ps, with its pressure corrected to DFT's, to 45% of their starting temperature, and then to 300 K in a few ps. r²SCAN+rVV10 then relaxed each glass's atoms and volume at 0 K. Springs kept the hot anions from pairing. So fast a quench leaves more disorder than a real glass has, and the composition may really crystallise or unmix. VASP then calculated the cells in r²SCAN+rVV10 at one k-point, without spin. A cell counts as relaxed if no force is over 0.15 eV/Å. A learned potential proposes how the ions follow a strain or a field, and directions in which it slides are pinned. That can leave one cell's modulus a fifth too high. The moduli are Voigt's averages, an upper bound. Neighbours are counted within 1.32 times the cation's usual distance to its three nearest anions, and their means are over the cations. The mean bond length averages each kind of bond's median. The formation energy is from the elements' crystals and molecules, whose runs had their own cutoff and k-meshes, with no correction. The electrons' responses are plain r²SCAN's. The spectrum is of independent electrons on a finer mesh, with the empty bands raised by HSE06's shift. Tauc's line is fitted where α is 30,000 to 200,000 per cm, and no gap is given where it ends well below the cells' lowest transitions. The index is at 633 nm, from ε∞ in a finite field, with that spectrum's dispersion.", "check_against_measurements": {"summary": "Against measurements on dense films and bulk glasses of oxides and oxynitrides, this method's mean error, and its root-mean-square error in a change, were: density 1% low and 5% (45 cases); Young's modulus 18% low and 21% (29 cases); index 1% high and 3% (34 cases); dielectric constant κ 3% low and 37% (76 cases); Tauc gap 13% low and 23% (31 cases, and 1 with no value). Over amorphous materials of all sorts, they were 1% high and 2% for 50 bond lengths, and 1% high and 13% for 53 coordination numbers. No formation energy or thermal conductivity was compared.", "properties": {"density": {"bar": "met", "least_change_taken_as_resolved": "12%"}, "Young's modulus": {"bar": "missed, with an error in a change of 21% (23% among films), against a bar of 11% and 64% for predicting no change", "least_change_taken_as_resolved": "26%"}, "refractive index": {"bar": "missed, with an error in a change of 4.1% among films, against a bar of 3.5% and 19% for predicting no change", "least_change_taken_as_resolved": "7%"}, "dielectric constant κ": {"bar": "missed, with an error in a change of 37% (45% among films), against a bar of 15% and 90% for predicting no change", "least_change_taken_as_resolved": "57%"}, "Tauc gap": {"bar": "missed, with an error in a change of 23%, against a bar of 9% and 39% for predicting no change", "least_change_taken_as_resolved": "26%"}, "mean bond length": {"bar": "missed, with an error in a change of 2.7% among films, against a bar of 2% and 22% for predicting no change", "least_change_taken_as_resolved": "4%"}, "mean coordination number": {"bar": "missed, with an error in a change of 13% (15% among films), against a bar of 10% and 69% for predicting no change", "least_change_taken_as_resolved": "17%"}}}, "density_g_per_cm3": {"mean": 2.4, "standard_error": 0.045, "cells": 6}, "youngs_modulus_gpa": {"mean": 58.179, "standard_error": 2.491, "cells": 6}, "refractive_index": {"mean": 1.495, "standard_error": 0.004, "cells": 4}, "static_dielectric_constant": {"mean": 4.377, "standard_error": 0.115, "cells": 4}, "tauc_gap_ev": {"mean": 6.87, "standard_error": 0.153, "cells": 4}, "mean_coordination": {"mean": 3.946, "standard_error": 0.016, "cells": 6}, "mean_bond_length_angstrom": {"mean": 1.618, "standard_error": 0.006, "cells": 6}, "formation_energy_ev_per_atom": {"mean": -2.82, "standard_error": 0.009, "cells": 6}, "reuss_lower_bound_on_youngs_modulus_gpa": 50.596, "neighbours": {"B": {"O": {"number": 3.185, "median_distance_angstrom": 1.374}}, "O": {"B": {"number": 0.211, "median_distance_angstrom": 1.374}, "P": {"number": 0.344, "median_distance_angstrom": 1.544}, "Si": {"number": 1.305, "median_distance_angstrom": 1.621}, "Y": {"number": 0.118, "median_distance_angstrom": 2.236}}, "P": {"O": {"number": 4.0, "median_distance_angstrom": 1.544}}, "Si": {"O": {"number": 4.023, "median_distance_angstrom": 1.621}}, "Y": {"O": {"number": 4.8, "median_distance_angstrom": 2.236}}}, "spectrum": {"note": "Near and below the gap it includes the defect states that so fast a quench leaves.", "photon_energy_ev": [5.9, 6.4, 6.9, 7.4, 7.9, 8.4, 8.9, 9.4, 9.9], "epsilon_2": [0.0, 0.003, 0.019, 0.048, 0.143, 0.291, 0.444, 0.67, 0.936]}, "notes_on_the_results": {"remarks": ["HSE06's highest filled and lowest empty levels at Γ, which may be a defect's, lie 6.34, 6.05, 6.45, 6.01 eV apart in the cells. It puts the six levels on each side of the gap 1.16 eV further apart, on average, than r²SCAN does.", "Tauc's line is fitted to the cells' mean r²SCAN spectrum of independent electrons, raised by that much, where α is 30,000 to 200,000 cm⁻¹. α first reaches 10,000 cm⁻¹ at 7.40 eV and 100,000 cm⁻¹ at 8.70 eV.", "The cells' own indices are 1.502, 1.489, 1.502, 1.489, and those cells' mean density is 2.378 g/cm³."]}, "run_times": ["melt and quench on the learned potential PET-MAD-S 1.6 (with VASP's single points, to correct its pressure), 6 runs (101 to 102 atoms): 3,636 to 6,829 s each on 4 vCPUs (AMD EPYC, Intel Xeon).", "r²SCAN+rVV10 relaxation in VASP, 6 runs (101 to 102 atoms): 235 to 1,285 s each on 16 vCPUs (AMD EPYC, Intel Xeon).", "r²SCAN response to a field in VASP, 4 runs (101 to 102 atoms): 732 to 1,963 s each on 16 vCPUs (AMD EPYC, Intel Xeon).", "r²SCAN response to a field in VASP (again, by damped steps, as the Born charges had missed their sum rule), 2 runs (102 atoms): 2,351 to 2,822 s each on 16 vCPUs (AMD EPYC).", "r²SCAN+rVV10 force constants in VASP, 4 runs (101 to 102 atoms): 460 to 791 s each on 16 vCPUs (AMD EPYC, Intel Xeon).", "r²SCAN+rVV10 elastic constants in VASP, 6 runs (101 to 102 atoms): 690 to 1,268 s each on 16 vCPUs (AMD EPYC, Intel Xeon).", "HSE06 levels in VASP, 4 runs (101 to 102 atoms): 195 to 439 s each on 16 vCPUs (AMD EPYC).", "r²SCAN optical spectrum in VASP, 4 runs (101 to 102 atoms): 349 to 876 s each on 16 vCPUs (AMD EPYC, Intel Xeon)."]}